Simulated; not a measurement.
{"formula": "BaRuSbO6", "space_group": "P312", "property": "band gap", "method": {"name": "HSE06, without phonons or spin–orbit coupling", "program": "dft", "known_error": "In our one test on a magnet of a 4d or 5d metal HSE06's gap was about 2 eV wider than the measured one, and in 44 magnetic insulators of 3d metals it missed by 0.7 eV on average."}, "notes": ["Whether the gap is direct is judged in the zone of the magnetic cell, which is twice as large as the crystal's primitive cell and folds its bands.", "Spin–orbit coupling, which is left out, may change this gap.", "The remaining notes are on the crystal's structure and ground state.", "The magnetic orders were compared without spin–orbit coupling, which is strong on Ru, and can change which is lowest.", "r²SCAN can choose the wrong magnetic order, or give one to a crystal that really has none."], "caution": "The crystal's structure or ground state is in some doubt; see the notes after the results.", "structure": {"cell": {"a": 5.273, "c": 5.782}, "sites": [["Ba", "1a", 0, 0, 0], ["Ru", "1d", "1/3", "2/3", 0.5], ["Sb", "1f", "2/3", "1/3", 0.5], ["O", "6l", 0.0054, 0.3849, 0.6901]], "relaxed_in": "r²SCAN", "starting_structure": "a calculated one from the Alexandria database"}, "values": {"band_gap_eV": 2.49, "gap_type": "indirect", "least_direct_gap_eV": 2.57, "band_gap_with_spin_orbit_eV": null}, "ground_state": {"method": "r²SCAN", "program": "dft", "energy_above_hull_meV_per_atom": 26, "band_gap_eV": 1.15, "band_gap_with_spin_orbit_eV": 1.14, "magnetic_order": "antiferromagnetic"}, "notes_on_the_results": {"notes": ["HSE06 with spin–orbit coupling isn't set up here for magnets. The change that the coupling makes in r²SCAN would leave a gap of 2.48 eV, but what it does to this partly filled shell there needn't hold in HSE06.", "The remaining notes are on the crystal's structure and ground state.", "A non-collinear magnetic order, of which none was calculated, is likely to be lower."]}, "run_times": {"this_property": ["HSE06 single point with band energies (18 atoms, 24 k-points, bands at 4 k-points, spin-polarised): 51 s on 16 vCPUs (AMD EPYC)."]}}